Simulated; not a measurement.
{"formula": "RbMnRhCl6", "space_group": "P312", "property": "band gap", "method": {"name": "HSE06, without phonons or spin–orbit coupling", "program": "dft", "known_error": "In our tests on 44 magnetic insulators of 3d metals, HSE06 missed the measured gap, mostly an edge of absorption, by 0.7 eV on average, and was usually too wide."}, "notes": ["The least direct gap is taken within one spin.", "HSE06's band edges were sought on its k-mesh, at points where the ground state's bands lie at or near their edges, and where its own levels pointed to a narrower gap. So a place that symmetry doesn't fix is usually taken from those bands, and is only rough.", "Excitations within a partly filled d shell can absorb light far below this gap.", "Coordinates of k are in the reciprocal axes of the conventional cell.", "The remaining notes are on the crystal's structure and ground state.", "r²SCAN+U+rVV10 can choose the wrong magnetic order, or give one to a crystal that really has none."], "caution": "The crystal's structure or ground state is in some doubt; see the notes after the results.", "structure": {"cell": {"a": 6.308, "c": 7.297}, "sites": [["Rb", "1a", 0, 0, 0], ["Mn", "1d", "1/3", "2/3", 0.5], ["Rh", "1f", "2/3", "1/3", 0.5], ["Cl", "6l", 0.3724, 0.0218, 0.6872]], "relaxed_in": "r²SCAN+U+rVV10 (U = 1.7 eV on Mn)", "starting_structure": "a calculated one from the Alexandria database"}, "values": {"band_gap_eV": 3.24, "gap_type": "between opposite spins", "valence_top_at": "near k = (0.33, 0.33, 0.02)", "conduction_bottom_at": "near k = (0.64, −0.31, 0.21)", "least_direct_gap_eV": 3.28, "least_direct_gap_at": "near k = (0.66, −0.33, 0.11)", "sizes_of_the_largest_moments_within_atomic_spheres_μB": {"Mn": 4.49}}, "ground_state": {"method": "r²SCAN+U+rVV10", "program": "dft", "energy_above_hull_meV_per_atom": 36, "band_gap_eV": 2.11, "magnetic_order": "ferromagnetic", "kind_of_order_is_decided_in_this_method": false}, "notes_on_the_results": {"notes": ["The valence top is in the majority spin, and the conduction bottom in the other.", "At their nearest, the two edges' k-points lie 0.21 Å⁻¹ apart.", "The remaining notes are on the crystal's structure and ground state.", "The magnetic order is undecided, since the lowest states are too close to rank with confidence."]}, "run_times": {"this_property": ["HSE06 single point with band energies (9 atoms, 48 k-points, bands at 8 k-points, spin-polarised): 83 s on 16 vCPUs (Intel Xeon)."]}}